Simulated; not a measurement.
{"formula": "Ag3AuIn8", "space_group": "Pm-3m", "property": "relaxed structure and formation energy", "method": {"name": "r²SCAN", "program": "dft", "known_error": "On alloys and other crystals with few anions or none in our tests, it missed measured formation enthalpies by 0.05 eV per atom and volumes by 1.5% on average. Its competing phases and elements may have used any of our builds. Put on one zero, their energies agreed within 0.13 meV per atom in nine of ten, but about one magnetic run in fifty ended in another state."}, "notes": ["A learned potential took the relaxation's first steps, and DFT finished it. No distortion of lower symmetry was looked for, except any that an order of spins or orbitals brings, so the crystal may be unstable against one.", "The values with spin–orbit coupling rest on a further run, with no atom moved. All the others leave it out.", "The hull is built from a list of measured and predicted phases of these elements, in the same method. Most of those were relaxed by a learned potential and then loosely by DFT, which in a few left the potential's cell as it was.", "In our tests the cohesive energies of 22 transition metals missed by 0.4 eV per atom on average, and a compound carries its elements' errors in proportion.", "The states at the Fermi level are averaged over about 0.1 eV.", "The formation energy is relative to fcc Ag, fcc Au and tetragonal In.", "Our list of phases has no other structure of this formula, so none was compared."], "values": {"formation_energy_eV_per_atom": -0.125, "energy_above_hull_meV_per_atom": 2, "cohesive_energy_eV_per_atom": 2.73, "band_gap_eV": 0.0, "states_at_fermi_level_per_eV_per_atom": 0.32, "unenhanced_sommerfeld_coefficient_mJ_per_K2_per_mol_of_atoms": 0.76, "density_g_per_cm3": 8.28, "volume_Å3_per_atom": 24.05, "magnetic_order": "none", "formation_energy_with_spin_orbit_eV_per_atom": -0.132, "band_gap_with_spin_orbit_eV": 0.0, "states_at_fermi_level_with_spin_orbit_per_eV_per_atom": 0.33, "dimensions_of_bonding": 3, "is_polar": false, "nearest_neighbours_Å": {"Ag–In": 2.86, "Au–In": 2.86}, "neighbours": {"Ag": "8 In at 2.86 Å [cube]", "Au": "8 In at 2.86 Å [cube]", "In": "1 Au at 2.86 Å, 3 Ag at 2.86 Å and 6 In (3 at 3.30 and 3 at 3.31 Å)"}, "lowest_mixture_of_other_formulas": [{"formula": "AgIn2", "space_group": "Fm-3m", "share_of_atoms": 0.75, "formation_energy_eV_per_atom": -0.066, "structure_is_by_analogy": true}, {"formula": "AuIn2", "space_group": "Fm-3m", "share_of_atoms": 0.25, "formation_energy_eV_per_atom": -0.312, "structure_is_from": "the Materials Project"}], "energy_above_that_mixture_meV_per_atom": 2}, "structure": {"cell": {"a": 6.609}, "sites": [["Ag", "3c", 0, 0.5, 0.5], ["Au", "1a", 0, 0, 0], ["In", "8g", 0.2495, 0.2495, 0.2495]], "relaxed_in": "r²SCAN", "before_relaxation": {"source": "a calculated one from the Alexandria database", "space_group": "Pm-3m", "cell": {"a": 6.711}, "sites": [["Ag", "3c", 0, 0.5, 0.5], ["Au", "1a", 0, 0, 0], ["In", "8g", 0.2496, 0.2496, 0.2496]]}}, "notes_on_the_results": {"notes": ["The AgIn₂ in the mixture lies 19 meV per atom below a measured form, which is in space group I4/mcm (COD 1509415).", "The relaxed crystal is itself among the listed phases, one from Alexandria.", "No lower state came from starting with parallel spins."]}, "run_times": {"relaxation_and_ground_state": ["The learned potential PET-MAD, first guess at the structure, which DFT may not use (12 atoms): 12 s on 4 vCPUs (AMD EPYC).", "r²SCAN single point, 5 runs (12 atoms): from 9 s (108 k-points, light settings) to 18 s (500 k-points) on 4 vCPUs (AMD EPYC), summing to 64 s.", "r²SCAN relaxation (12 atoms, 128 k-points, 4 steps): 17 s on 4 vCPUs (AMD EPYC).", "r²SCAN single point with band energies (12 atoms, 256 k-points, bands at 48 k-points): 8 s on 16 vCPUs (AMD EPYC).", "r²SCAN single point with density of states (12 atoms, 54 k-points, 432-point k-mesh for the density of states): 18 s on 4 vCPUs (AMD EPYC).", "r²SCAN+SOC single point with density of states (12 atoms, 54 k-points, 432-point k-mesh for the density of states): 12 s on 16 vCPUs (AMD EPYC).", "Together these used 13 vCPU-minutes."]}}